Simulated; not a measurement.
{"series": "Responses to fields and strains: HfO2 with 1 X on cation sites and 1 anion vacancy, in a cell of 32 formula units, as a (111) film at +1% strain", "what_changes": "the element X", "about": "These values are gathered from the members' own records, and the series may have further members that aren't given here. A pair of members is compared in the methods that have both. The methods disagree on it if two put it in opposite orders, each by more than any stated margin, and it's otherwise too close to tell if one is within that margin. Signs are counted likewise. A percentage is null where the mean size is within the margin. Agreement between methods doesn't show that they're right.", "quantities": [{"quantity": "the polar phase's static permittivity normal to the film", "methods_and_checks": ["DFT, for one domain at 0 K, from structures that the learned potential PET-MAD proposed. Each functional has its own relaxations. Against measurements, the static permittivity of stress-free cells in r²SCAN+rVV10 had errors of −31 to +145% (8 values) in HfO2 and its alloys and −11 to +27% (6 values) in ZrO2 and its alloys."], "members": [{"member": "Sr", "r²SCAN+rVV10": 21.4, "r²SCAN": 22.2, "PBEsol": 22.8, "LDA": 21.6}, {"member": "Mg", "r²SCAN+rVV10": 21.1, "r²SCAN": 21.8, "PBEsol": 22.5, "LDA": 21.4}, {"member": "Ca", "r²SCAN+rVV10": 21.3, "r²SCAN": 22.0, "PBEsol": 22.7, "LDA": 21.5}, {"member": "Ba", "r²SCAN+rVV10": 21.4, "r²SCAN": 22.2, "PBEsol": 22.8, "LDA": 21.5}], "agreement": {"margin": 0.2, "all methods": {"on_each_member's_sign": {"agree": 4, "disagree": 0}, "on_each_pair's_order": {"agree": 0, "disagree": 0, "too_close_to_tell": 6}}, "r²SCAN against r²SCAN+rVV10": {"on_each_member's_sign": {"agree": 4, "disagree": 0}, "on_each_pair's_order": {"agree": 2, "disagree": 0, "too_close_to_tell": 4}, "mean_difference": 0.75, "mean_absolute_difference_as_percent_of_the_mean_size": 3.5, "mean_absolute_difference_in_changes_between_members_as_percent_of_their_mean_size": null}, "PBEsol against r²SCAN+rVV10": {"on_each_member's_sign": {"agree": 4, "disagree": 0}, "on_each_pair's_order": {"agree": 2, "disagree": 0, "too_close_to_tell": 4}, "mean_difference": 1.4, "mean_absolute_difference_as_percent_of_the_mean_size": 6.6, "mean_absolute_difference_in_changes_between_members_as_percent_of_their_mean_size": null}, "LDA against r²SCAN+rVV10": {"on_each_member's_sign": {"agree": 4, "disagree": 0}, "on_each_pair's_order": {"agree": 0, "disagree": 0, "too_close_to_tell": 6}, "mean_difference": 0.2, "mean_absolute_difference_as_percent_of_the_mean_size": 0.9, "mean_absolute_difference_in_changes_between_members_as_percent_of_their_mean_size": null}}}, {"quantity": "the polar phase's e33, in C/m²", "methods_and_checks": ["DFT, for one domain at 0 K, from structures that the learned potential PET-MAD proposed. Each functional has its own relaxations. Signs are for an axis along the polarisation, as counted from the fluorite structure. This quantity wasn't checked against measurements in HfO2 or ZrO2."], "members": [{"member": "Sr", "r²SCAN+rVV10": -1.32, "r²SCAN": -1.26, "PBEsol": -1.24, "LDA": -1.33}, {"member": "Mg", "r²SCAN+rVV10": -1.21, "r²SCAN": -1.18, "PBEsol": -1.16, "LDA": -1.23}, {"member": "Ca", "r²SCAN+rVV10": -1.22, "r²SCAN": -1.15, "PBEsol": -1.15, "LDA": -1.24}, {"member": "Ba", "r²SCAN+rVV10": -1.36, "r²SCAN": -1.32, "PBEsol": -1.3, "LDA": -1.39}], "agreement": {"margin": 0.015, "all methods": {"on_each_member's_sign": {"agree": 4, "disagree": 0}, "on_each_pair's_order": {"agree": 5, "disagree": 0, "too_close_to_tell": 1}}, "r²SCAN against r²SCAN+rVV10": {"on_each_member's_sign": {"agree": 4, "disagree": 0}, "on_each_pair's_order": {"agree": 5, "disagree": 0, "too_close_to_tell": 1}, "mean_difference": 0.05, "mean_absolute_difference_as_percent_of_the_mean_size": 3.9, "mean_absolute_difference_in_changes_between_members_as_percent_of_their_mean_size": 25.5}, "PBEsol against r²SCAN+rVV10": {"on_each_member's_sign": {"agree": 4, "disagree": 0}, "on_each_pair's_order": {"agree": 5, "disagree": 0, "too_close_to_tell": 1}, "mean_difference": 0.065, "mean_absolute_difference_as_percent_of_the_mean_size": 5.1, "mean_absolute_difference_in_changes_between_members_as_percent_of_their_mean_size": 18.2}, "LDA against r²SCAN+rVV10": {"on_each_member's_sign": {"agree": 4, "disagree": 0}, "on_each_pair's_order": {"agree": 5, "disagree": 0, "too_close_to_tell": 1}, "mean_difference": -0.02, "mean_absolute_difference_as_percent_of_the_mean_size": 1.6, "mean_absolute_difference_in_changes_between_members_as_percent_of_their_mean_size": 10.9}}}, {"quantity": "the polar phase's d33 with its plane clamped, in pm/V", "methods_and_checks": ["DFT, for one domain at 0 K, from structures that the learned potential PET-MAD proposed. Each functional has its own relaxations. Signs are for an axis along the polarisation, as counted from the fluorite structure. This quantity wasn't checked against measurements in HfO2 or ZrO2."], "members": [{"member": "Sr", "r²SCAN+rVV10": -1.81, "r²SCAN": -2.17, "PBEsol": -1.73, "LDA": -1.31}, {"member": "Mg", "r²SCAN+rVV10": -1.0, "r²SCAN": -1.44, "PBEsol": -0.96, "LDA": -0.5}, {"member": "Ca", "r²SCAN+rVV10": -1.33, "r²SCAN": -1.65, "PBEsol": -1.23, "LDA": -0.81}, {"member": "Ba", "r²SCAN+rVV10": -1.93, "r²SCAN": -2.37, "PBEsol": -1.89, "LDA": -1.46}], "agreement": {"margin": 0.05, "all methods": {"on_each_member's_sign": {"agree": 4, "disagree": 0}, "on_each_pair's_order": {"agree": 6, "disagree": 0}}, "r²SCAN against r²SCAN+rVV10": {"on_each_member's_sign": {"agree": 4, "disagree": 0}, "on_each_pair's_order": {"agree": 6, "disagree": 0}, "mean_difference": -0.39, "mean_absolute_difference_as_percent_of_the_mean_size": 25.7, "mean_absolute_difference_in_changes_between_members_as_percent_of_their_mean_size": 13.5}, "PBEsol against r²SCAN+rVV10": {"on_each_member's_sign": {"agree": 4, "disagree": 0}, "on_each_pair's_order": {"agree": 6, "disagree": 0}, "mean_difference": 0.065, "mean_absolute_difference_as_percent_of_the_mean_size": 4.3, "mean_absolute_difference_in_changes_between_members_as_percent_of_their_mean_size": 6.7}, "LDA against r²SCAN+rVV10": {"on_each_member's_sign": {"agree": 4, "disagree": 0}, "on_each_pair's_order": {"agree": 6, "disagree": 0}, "mean_difference": 0.497, "mean_absolute_difference_as_percent_of_the_mean_size": 32.8, "mean_absolute_difference_in_changes_between_members_as_percent_of_their_mean_size": 4.6}}}, {"quantity": "the tetragonal phase's static permittivity normal to the film, with its fourfold axis at about 55° to the film's normal", "methods_and_checks": ["DFT, for one domain at 0 K, from structures that the learned potential PET-MAD proposed. Each functional has its own relaxations. Against measurements, the static permittivity of stress-free cells in r²SCAN+rVV10 had errors of −31 to +145% (8 values) in HfO2 and its alloys and −11 to +27% (6 values) in ZrO2 and its alloys."], "members": [{"member": "Sr", "note": "In every method the tetragonal cell has distorted with the cell's own period, and only 18 to 26% of the Hf and Zr that could have eight bonds keep them. That can halve its permittivity.", "r²SCAN+rVV10": 23.5, "r²SCAN": 24.1, "PBEsol": 24.6, "LDA": 23.7}, {"member": "Mg", "note": "In every method the tetragonal cell has distorted with the cell's own period, and only 11 to 52% of the Hf and Zr that could have eight bonds keep them. That can halve its permittivity.", "r²SCAN+rVV10": 41.3, "r²SCAN": 33.7, "PBEsol": 36.2, "LDA": 33.3}, {"member": "Ca", "note": "In every method the tetragonal cell has distorted with the cell's own period, and only 18 to 22% of the Hf and Zr that could have eight bonds keep them. That can halve its permittivity.", "r²SCAN+rVV10": 25.6, "r²SCAN": 26.3, "PBEsol": 26.7, "LDA": 25.4}, {"member": "Ba", "note": "In every method the tetragonal cell has distorted with the cell's own period, and only 33 to 52% of the Hf and Zr that could have eight bonds keep them. That can halve its permittivity.", "r²SCAN+rVV10": 26.3, "r²SCAN": 25.9, "PBEsol": 28.6, "LDA": 27.1}], "agreement": {"margin": 0.3, "all methods": {"on_each_member's_sign": {"agree": 4, "disagree": 0}, "on_each_pair's_order": {"agree": 5, "disagree": 1}}, "r²SCAN against r²SCAN+rVV10": {"on_each_member's_sign": {"agree": 4, "disagree": 0}, "on_each_pair's_order": {"agree": 5, "disagree": 1}, "mean_difference": -1.67, "mean_absolute_difference_as_percent_of_the_mean_size": 8.0, "mean_absolute_difference_in_changes_between_members_as_percent_of_their_mean_size": 47.9}, "PBEsol against r²SCAN+rVV10": {"on_each_member's_sign": {"agree": 4, "disagree": 0}, "on_each_pair's_order": {"agree": 6, "disagree": 0}, "mean_difference": -0.15, "mean_absolute_difference_as_percent_of_the_mean_size": 8.2, "mean_absolute_difference_in_changes_between_members_as_percent_of_their_mean_size": 41.0}, "LDA against r²SCAN+rVV10": {"on_each_member's_sign": {"agree": 4, "disagree": 0}, "on_each_pair's_order": {"agree": 6, "disagree": 0}, "mean_difference": -1.8, "mean_absolute_difference_as_percent_of_the_mean_size": 7.9, "mean_absolute_difference_in_changes_between_members_as_percent_of_their_mean_size": 49.5}}}, {"quantity": "the monoclinic phase's static permittivity normal to the film, with its long axis (when stress-free) at about 55° to the film's normal, its twofold axis at about 55° to the film's normal and the normal within its obtuse angle", "methods_and_checks": ["DFT, for one domain at 0 K, from structures that the learned potential PET-MAD proposed. Each functional has its own relaxations. Against measurements, the static permittivity of stress-free cells in r²SCAN+rVV10 had errors of −31 to +145% (8 values) in HfO2 and its alloys and −11 to +27% (6 values) in ZrO2 and its alloys."], "members": [{"member": "Sr", "r²SCAN+rVV10": 20.2, "r²SCAN": 20.6, "PBEsol": 21.0, "LDA": 19.9}, {"member": "Mg", "r²SCAN+rVV10": 19.7, "r²SCAN": 20.0, "PBEsol": 20.5, "LDA": 19.5}, {"member": "Ca", "r²SCAN+rVV10": 19.8, "r²SCAN": 20.1, "PBEsol": 20.6, "LDA": 19.5}, {"member": "Ba", "r²SCAN+rVV10": 20.4, "r²SCAN": 20.8, "PBEsol": 21.2, "LDA": 20.1}], "agreement": {"margin": 0.2, "all methods": {"on_each_member's_sign": {"agree": 4, "disagree": 0}, "on_each_pair's_order": {"agree": 4, "disagree": 0, "too_close_to_tell": 2}}, "r²SCAN against r²SCAN+rVV10": {"on_each_member's_sign": {"agree": 4, "disagree": 0}, "on_each_pair's_order": {"agree": 4, "disagree": 0, "too_close_to_tell": 2}, "mean_difference": 0.35, "mean_absolute_difference_as_percent_of_the_mean_size": 1.7, "mean_absolute_difference_in_changes_between_members_as_percent_of_their_mean_size": 16.0}, "PBEsol against r²SCAN+rVV10": {"on_each_member's_sign": {"agree": 4, "disagree": 0}, "on_each_pair's_order": {"agree": 4, "disagree": 0, "too_close_to_tell": 2}, "mean_difference": 0.8, "mean_absolute_difference_as_percent_of_the_mean_size": 4.0, "mean_absolute_difference_in_changes_between_members_as_percent_of_their_mean_size": 0.0}, "LDA against r²SCAN+rVV10": {"on_each_member's_sign": {"agree": 4, "disagree": 0}, "on_each_pair's_order": {"agree": 4, "disagree": 0, "too_close_to_tell": 2}, "mean_difference": -0.275, "mean_absolute_difference_as_percent_of_the_mean_size": 1.4, "mean_absolute_difference_in_changes_between_members_as_percent_of_their_mean_size": 12.0}}}]}